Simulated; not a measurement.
{"formula": "Ni6CuSb", "space_group": "P-6m2", "property": "relaxed structure and formation energy", "method": {"name": "r²SCAN", "program": "dft", "known_error": "On magnetic metals in our tests, it missed measured formation enthalpies by 0.08 eV per atom and volumes by 2% on average. Its competing phases and elements may have used any of our builds. Put on one zero, their energies agreed within 0.13 meV per atom in nine of ten, but about one magnetic run in fifty ended in another state."}, "notes": ["A learned potential took the relaxation's first steps, and DFT finished it. No distortion of lower symmetry was looked for, except any that an order of spins or orbitals brings, so the crystal may be unstable against one.", "The values with spin–orbit coupling rest on a further run, with no atom moved and the spins started along c. All the others leave it out.", "The hull is built from a list of measured and predicted phases of these elements, in the same method. Most of those were relaxed by a learned potential and then loosely by DFT, which in a few left the potential's cell as it was.", "In our tests the cohesive energies of 22 transition metals missed by 0.4 eV per atom on average, and a compound carries its elements' errors in proportion.", "The states at the Fermi level are averaged over about 0.1 eV.", "A label such as Ni1 counts that element's sites, in the structure's order.", "The formation energy is relative to ferromagnetic fcc Ni, fcc Cu and rhombohedral Sb.", "Our list of phases has no other structure of this formula, so none was compared."], "caution": "Some of these results are doubtful; see the notes after them.", "structure": {"cell": {"a": 5.125, "c": 4.107}, "sites": [["Ni", "3j", 0.5082, 0.4918, 0], ["Ni", "3k", 0.8332, 0.1668, 0.5], ["Cu", "1a", 0, 0, 0], ["Sb", "1d", "1/3", "2/3", 0.5]], "relaxed_in": "r²SCAN", "before_relaxation": {"source": "a calculated one from the Alexandria database", "space_group": "P-6m2", "cell": {"a": 5.168, "c": 4.166}, "sites": [["Ni", "3j", 0.5074, 0.4926, 0], ["Ni", "3k", 0.8336, 0.1664, 0.5], ["Cu", "1a", 0, 0, 0], ["Sb", "1d", "1/3", "2/3", 0.5]]}}, "values": {"formation_energy_eV_per_atom": 0.001, "energy_above_hull_meV_per_atom": 64, "cohesive_energy_eV_per_atom": 4.29, "band_gap_eV": 0.0, "states_at_fermi_level_per_eV_per_atom": 0.8, "unenhanced_sommerfeld_coefficient_mJ_per_K2_per_mol_of_atoms": 1.88, "density_g_per_cm3": 9.55, "volume_Å3_per_atom": 11.68, "magnetic_order": "antiferromagnetic", "kind_of_order_is_decided_in_this_method": false, "net_moment_μB_per_formula_unit": 0.0, "formation_energy_with_spin_orbit_eV_per_atom": 0.002, "band_gap_with_spin_orbit_eV": 0.0, "states_at_fermi_level_with_spin_orbit_per_eV_per_atom": 0.81, "dimensions_of_bonding": 3, "is_polar": false, "nearest_neighbours_Å": {"Ni–Ni": 2.44, "Ni–Cu": 2.53, "Ni–Sb": 2.56}, "neighbours": {"Ni1": "8 Ni (2 at 2.44, 4 at 2.51 and 2 at 2.69 Å), 2 Cu at 2.56 Å and 2 Sb at 2.57 Å [anticuboctahedron]", "Ni2": "8 Ni (4 at 2.51, 2 at 2.56 and 2 at 2.57 Å), 2 Cu at 2.53 Å and 2 Sb at 2.56 Å [anticuboctahedron]", "Cu": "12 Ni (6 at 2.53 and 6 at 2.56 Å) [anticuboctahedron]", "Sb": "12 Ni (6 at 2.56 and 6 at 2.57 Å) [anticuboctahedron]"}, "shortest_distances_of_other_pairs_Å": {"Cu–Sb": 3.6}, "lowest_mixture_of_other_formulas": [{"formula": "Ni", "share_of_atoms": 0.625}, {"formula": "NiSb", "space_group": "P6_3/mmc", "share_of_atoms": 0.25, "formation_energy_eV_per_atom": -0.255, "structure_is_from": "the Materials Project"}, {"formula": "Cu", "share_of_atoms": 0.125}], "energy_above_that_mixture_meV_per_atom": 64}, "notes_on_the_results": {"notes": ["The relaxed crystal is itself among the listed phases, one from Alexandria.", "The magnetic order is undecided, since the lowest states are too close to rank with confidence. DFT often gives a metal weak moments that the real one lacks, so this one's may not be real.", "In its magnetic order, a distortion strains the crystal by up to 0.3% and shifts atoms by up to 0.01 Å, which is averaged out in the structure that is given."]}, "run_times": {"relaxation_and_ground_state": ["The learned potential PET-OMat, first guess at the structure, which DFT may not use (8 atoms): 10 s on 4 vCPUs (AMD EPYC).", "r²SCAN single point, 10 runs (8 atoms): from 12 s (640 k-points, light settings) to 50 s (640 k-points, spin-polarised, light settings) on 4 vCPUs (AMD EPYC), summing to 5.7 min.", "r²SCAN single point, 5 runs (spin-polarised): from 19 s (16 atoms, 320 k-points, light settings) to 47 s (16 atoms, 600 k-points) on 16 vCPUs (AMD EPYC), summing to 2.4 min.", "r²SCAN relaxation, 2 runs (spin-polarised, 5 steps): 15 s (8 atoms, 576 k-points) and 30 s (16 atoms, 210 k-points) on 16 vCPUs (AMD EPYC).", "r²SCAN single point, 2 runs (8 atoms, 640 k-points, spin-polarised, light settings): 2.7 to 8.3 min each on 4 vCPUs (AMD EPYC).", "r²SCAN single point (8 atoms, 640 k-points, spin-polarised, light settings): 4.3 min on 16 vCPUs (AMD EPYC).", "r²SCAN single point (16 atoms, 384 k-points, spin-polarised, light settings): 12 min on 32 vCPUs (Intel Xeon).", "r²SCAN single point with band energies (16 atoms, 600 k-points, bands at 225 k-points, spin-polarised): 92 s on 16 vCPUs (AMD EPYC).", "r²SCAN single point with density of states (16 atoms, 108 k-points, 864-point k-mesh for the density of states, spin-polarised): 41 s on 16 vCPUs (AMD EPYC).", "r²SCAN+SOC single point with density of states (16 atoms, 108 k-points, 864-point k-mesh for the density of states): 1.7 min on 16 vCPUs (AMD EPYC).", "Together these used 11 vCPU-hours."]}}